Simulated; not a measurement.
{"formula": "NaF", "space_group": "Fm-3m", "property": "relaxed structure and ground state", "method": {"name": "r²SCAN-L", "program": "VASP 6.6.1", "in_general": "The crystal is relaxed with density functional theory in VASP, a plane-wave PAW code, using r²SCAN-L, a meta-GGA functional that takes the density's Laplacian in place of the orbitals' kinetic energy, with spin. DFT starts from a learned potential's guess (PET-MAD or PET-OMat) where that lies near the starting structure, and from the starting structure too where the guess goes far. A few collinear magnetic orders are tried wherever a moment survives, and the relaxation keeps the starting symmetry unless such an order lowers it. All this is at 0 K, for perfectly ordered crystals, without zero-point energy, spin–orbit coupling, a Hubbard U or long-range dispersion forces. VASP gives the energies, forces and stresses, and our own optimiser moves the atoms and the cell, with the stress corrected for the finite cutoff. With moments it converges badly in VASP at these settings. In our tests on 16 small magnets a tenth of its runs failed, and only four crystals had a result after four or more hours on 16 CPUs. Four elements that it doesn't take here converged in it to energies that seem too low by over 0.1 eV per atom, and a compound could do the same.", "caveats": ["In our tests this functional took one or more elements, which it isn't run on, to energies that seem too low by over 0.1 eV per atom. A compound could do the same."]}, "values": {"volume_Å3_per_atom": 12.1, "density_g_per_cm3": 2.88, "formation_energy_eV_per_atom": -2.846, "band_gap_eV": 6.85, "least_direct_gap_eV": 6.85, "magnetic_order": "none"}, "structure": {"cell": {"a": 4.591}, "sites": [["Na", "4a", 0, 0, 0], ["F", "4b", 0.5, 0.5, 0.5]], "relaxed_in": "r²SCAN-L", "starting_structure": "a measured one from the Crystallography Open Database", "before_relaxation": {"space_group": "Fm-3m", "cell": {"a": 4.634}, "sites": [["Na", "4a", 0, 0, 0], ["F", "4b", 0.5, 0.5, 0.5]]}}, "measured": ["Measured at 303 K: a = 4.634 Å (Deshpande, Acta Crystallographica, 1961; COD 9007457). The relaxed volume is 2.8% smaller."], "notes_on_the_results": {"notes": ["Relaxed NaF: space group Fm-3m, 2 atoms in the primitive cell, 12.10 Å³ per atom, 2.88 g/cm³", "Neighbours: Na has 6 F at 2.30 Å [NaF₆ octahedron]. F has 6 Na at 2.30 Å. The shortest Na–Na distance is 3.25 Å.", "Formation energy: −2.846 eV per atom, from bcc Na (space group Im-3m) and F₂ molecules.", "Magnetism: no moments survive from a start with parallel spins.", "Band gap (r²SCAN-L): 6.85 eV, direct, at Γ."]}, "run_times": {"this_calculation": ["VASP, r²SCAN-L single point, 2 runs (2 atoms): 24 s (9×9×9 k-mesh) and 32 s (6×6×6 k-mesh, spin-polarised, light settings) on 4 vCPUs (AMD EPYC).", "The learned potential PET-OMat, finite-difference Hessian to precondition DFT's relaxation (2 atoms): 15 s on 4 vCPUs (AMD EPYC).", "VASP, r²SCAN-L relaxation (2 atoms, 6×6×6 k-mesh, 3 steps): 49 s on 4 vCPUs (AMD EPYC).", "VASP, r²SCAN-L single point with band energies (2 atoms, 7×7×7 k-mesh, bands at 98 k-points): 48 s on 4 vCPUs (AMD EPYC).", "Together these used 11 vCPU-minutes."]}}